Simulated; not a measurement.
{"formula": "Y2Pd5Au", "space_group": "I4/mmm", "property": "optical response and colour of a metal", "method": {"name": "r²SCAN", "program": "dft", "known_error": "In our tests on 21 metals, its reflectance near 633 nm missed the measured one by 4 percentage points in the median, but by 19 to 28 in copper, TiN and AuAl₂, and in an earlier test by 38 in VN."}, "notes": ["The spectrum is that of independent particles, without local fields or spin–orbit coupling. The free electrons' damping isn't calculated, but taken as 0.1 eV. The transitions between bands are smeared by 0.1 eV, and their lifetimes, which would smooth peaks and dips, are left out.", "A reflectance is a flat surface's at normal incidence, and the colour is that of its mirror reflection in daylight. They and ε are means over polarisations. The film is free-standing and has that mean ε, and the sunlight is AM1.5G. The sphere is far smaller than the wavelength, and a value for a range is a mean over photon energy.", "The lowest plasmon is taken as the first energy at which ε₁ rises through zero with an ε₂ under 2, or under 5 if that zero is sharp. The strongest peak of energy loss can lie far higher. Over 8 eV ε₁ often grazes zero, so the plasmon can be many eV wide, and another zero could have counted. Its energy hasn't been tested against measurement.", "The remaining notes are on the crystal's structure and ground state.", "The crystal lies 7 meV per atom above another structure of this formula, one from Alexandria in space group Pbam."], "structure": {"cell": {"a": 5.883, "c": 8.064}, "sites": [["Y", "4c", 0, 0.5, 0], ["Pd", "2a", 0, 0, 0], ["Pd", "8f", 0.25, 0.25, 0.25], ["Au", "2b", 0, 0, 0.5]], "relaxed_in": "r²SCAN", "starting_structure": "a calculated one from the Open Quantum Materials Database"}, "values": {"unscreened_plasma_energy_of_free_electrons_eV": 4.18, "polarisation_of_plasmon_and_onset": "none, as they are those of the mean ε", "lowest_plasmon_eV": 8.96, "interband_onset_eV": null, "reflectance_percent": {"450 nm": 58, "550 nm": 54, "633 nm": 54, "650 nm": 54}, "permittivity_at_633_nm": {"ε1": 13, "ε2": 27}, "interband_ε2": {"0.5 eV": 9.4, "0.75 eV": 4.4, "1 eV": 3.1, "1.25 eV": 4.2, "1.5 eV": 17, "2 eV": 26, "3 eV": 19, "5 eV": 9.0}, "colour_CIELAB": {"L*": 79, "a*": 0, "b*": -3, "C*": 3}, "sunlight_absorbed_by_an_opaque_piece_percent": 48, "daylight_through_a_10_nm_film_percent": 16, "width_of_hyperbolic_range_eV": 0.0, "absorption_of_a_small_sphere_in_water_um2_per_um3": {"400 to 700 nm": 9.6, "700 to 1350 nm": 2.8}, "mean_interband_ε2_from_800_to_2500_nm": 6.4}, "ground_state": {"method": "r²SCAN", "program": "dft", "energy_above_hull_meV_per_atom": 7, "magnetic_order": "none"}, "notes_on_the_results": {"notes": ["The mean ε₁ first rises through zero at 0.88 eV, but with an ε₂ of 6.3 that is too damped to count as a plasmon. The lowest zero that is sharp, or has little loss, is the plasmon at 8.96 eV.", "Up to 8 eV, the mean ε₂ of the transitions between bands has local peaks of 9.7 at 0.5 eV and 27 at 1.9 eV. It is already over 1 at 0.3 eV, the lowest energy that is looked at, so no onset is given. A clear window, in which it stays under 1 just above the plasmon, is looked for only where the plasmon lies under 5 eV.", "Between 0.5 and 5 eV, a small sphere of it in water absorbs with its most prominent peak at 0.84 eV, where its cross-section for each volume is 13 μm² per μm³ and ε is −2.9 + 5.9i for the polarisation that absorbs most. By 5 eV that cross-section has risen further, to 59. The sphere's plasmon needs ε₁ near −3.5 and a small ε₂."]}, "run_times": {"this_property": ["r²SCAN single point with independent-particle optics (8 atoms, 432 k-points, 143 bands, k·p interpolation between the k-points): 1.8 min on 4 vCPUs (AMD EPYC)."]}}